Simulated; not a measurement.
{"formula": "Sr2Se3", "space_group": "C2/c", "property": "Bader charges", "method": {"name": "r²SCAN+rVV10, with Bader's analysis of the density", "program": "our DFT code", "known_error": "In our tests on over 100 crystals, our DFT code's and VASP's mean charges of an element differed by 0.01 e in the median, and by about 0.3 e at most, in perchlorates, where our DFT code's match a calculation with all the electrons."}, "notes": ["Sites are numbered by element in the order of the structure's list, and are given only where an element's atoms differ by 0.05 e or more.", "A Bader charge is not an oxidation state: in a salt it's usually smaller, and in an alloy it also counts how the atoms share the space.", "Our own script averages the atoms' charges, and gives any maximum of the density on a bond between two like atoms of a non-metal or metalloid to those atoms.", "The remaining notes are on the crystal's structure and ground state.", "The gap in r²SCAN+rVV10 is typically 20 to 30% too narrow, by our tests."], "structure": {"cell": {"a": 9.913, "b": 8.059, "c": 8.436, "beta": 123.27}, "sites": [["Sr", "8f", 0.1637, 0.2158, 0.1573], ["Se", "4e", 0, 0.9304, 0.25], ["Se", "8f", 0.1321, 0.4668, 0.4019]], "relaxed_in": "r²SCAN+rVV10", "starting_structure": "a calculated one from the Open Quantum Materials Database"}, "values": {"mean_charges_e": {"Sr": 1.5, "Se": -1.0}, "charges_of_unlike_sites_e": {"Se1": -1.35, "Se2": -0.83}, "mean_basin_volumes_Å3": {"Sr": 19.4, "Se": 34.0}}, "ground_state": {"method": "r²SCAN+rVV10", "program": "our DFT code", "energy_above_hull_meV_per_atom": 79, "magnetic_order": "none"}, "run_times": {"this_property": ["Our DFT code, r²SCAN+rVV10 single point with Bader charges (10 atoms, 144 k-points): 12 s on 16 vCPUs (AMD EPYC)."]}}